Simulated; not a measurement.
{"material": "Ti₄P₃ on GaN(10-10)", "family": "contacts to nitride semiconductors", "design": {"semiconductor": "GaN", "face": "(10-10)", "contact": "Ti4P3"}, "name": "Ti₄P₃ on GaN(10-10)", "semiconductor": "GaN", "semiconductor_face": "(10-10)", "contact": "Ti4P3", "contact_structure": "relaxed from COD 1539452", "contact_space_group": "I-43d", "spin": "none, so any magnetic order is left out", "terminating_element": null, "segregated_element": null, "method": "Periodic cells of alternating semiconductor and contact, each with two interfaces and its own orientation of the contact, which takes the strain. The learned potential PET-MAD chose each cell's endings and arrangement. Our DFT code then relaxed all but the semiconductor's middle in r²SCAN (PAW, 480 eV). A barrier joins r²SCAN's Fermi level to the bulk's HSE06 band edges through the electrostatic potential in that middle, with spin–orbit coupling in the valence edge. It and the interface energy are means of the cell's two interfaces. The interface energy is against the bulk semiconductor and the strained contact, whose strain energy is the learned potential's, at the chemical potentials given, which are in the middle of any range that is left free, and against the pure element for any added atoms. That with no reservoir has each cell at the potentials that favour it least, of those that the two crystals allow. A relaxation has settled once its forces are under 0.12 eV/Å and the next step promises under 0.03 eV, or once they are under 0.35 eV/Å and two steps have gained under 0.03 eV.", "check_against_measurements": {"summary": "This method failed its comparison with measurements on such contacts. Against published electron barriers of 13 contacts on GaN and AlN, it was 1.16 eV off (root mean square), though studies of n-type and p-type layers differ by more than that among themselves. Within one study, the difference between two contacts was 1.00 eV off, which is worse than the 0.42 eV of predicting none. AlGaN₂, BN, most compounds and interface energies are unchecked. That comparison came before the search was made to favour stoichiometric faces, and a rerun of most of its cases was still worse than predicting none. The calculated gaps of GaN and AlN are 3.15 and 5.61 eV, against a measured 3.43 (Liu et al., MRS Proceedings) and 6.02 (Physical Review B 82, 075208, 2010). So these values are this method's, and aren't known to be a real contact's.", "properties": {}}, "notes": ["every interface is clean and at 0 K; the search lets the outer 3 to 4 Å of each crystal mix, which for a reactive metal can take up most or all of the contact, as that may be only 11 Å thick", "the search is short and can miss the lowest arrangement, and the barriers have no image lowering or band bending", "the k-mesh is shifted to leave out the zone's centre, so states at a band's very edge aren't sampled; a negative barrier means that the Fermi level lies in the band, and its size is rough", "VASP supplied the band edges' small steps from the k-mesh to the true extrema, and the spin–orbit shift", "in choosing the cells, any more or less N than a stoichiometric face has was priced at whichever end of the semiconductor's range of chemical potentials favours it least"], "caution": "Some of these results are doubtful; see the notes after them.", "electron_barrier_eV": 0.6, "hole_barrier_eV": 2.56, "hse06_band_gap_eV": 3.15, "interface_energy_J_per_m2": 0.99, "interface_energy_with_no_reservoir_J_per_m2": 1.84, "values_are": "means over the cells", "cells_without_a_result": 0, "barrier_standard_error_eV": 0.16, "barrier_standard_error_is": "from the 0.27 eV by which such a contact's cells usually scatter", "chemical_potentials_against_the_elements_eV": {"Ga": -0.65, "N": -0.65, "Ti": -1.1, "P": -1.47}, "cells": [{"contact_face": "(211)", "contact_strains_percent": [-0.7, -0.9], "area_angstrom2": 66.2, "formula": "Ga67N68P25Ti37", "electron_barrier_eV": 0.65, "hole_barrier_eV": 2.5, "interface_energy_J_per_m2": 1.25, "k_mesh": [4, 4, 1], "largest_force_eV_per_angstrom": 0.078, "relaxation_settled": true, "thickest_mixed_layer_angstrom": 0.3, "contact_atoms": 62, "contact_atoms_over_3.6_angstrom_from_the_semiconductors": 43, "structure_from_the_learned_potential": {"lattice_angstrom": [[6.377, 0.0, 0.0], [0.0, 10.388, 0.0], [-2.561, -0.102, 37.882]], "species": ["P", "P", "Ti", "Ti", "P", "P", "P", "P", "Ti", "Ti", "P", "Ti", "Ti", "Ti", "Ti", "Ga", "N", "Ga", "N", "Ga", "N", "N", "Ga", "Ga", "N", "Ga", "N", "N", "N", "Ga", "Ga", "N", "N", "Ga", "Ga", "Ga", "N", "N", "Ga", "Ga", "N", "N", "Ga", "N", "Ga", "Ga", "N", "N", "N", "N", "N", "Ga", "Ga", "Ga", "Ga", "Ga", "N", "Ga", "N", "Ga", "N", "Ga", "N", "Ga", "N", "Ga", "N", "Ga", "N", "Ga", "N", "Ga", "N", "Ga", "N", "Ga", "N", "Ga", "N", "Ga", "N", "Ga", "N", "Ga", "N", "Ga", "N", "Ga", "N", "Ga", "N", "Ga", "N", "Ga", "N", "Ga", "N", "Ga", "N", "Ga", "N", "Ga", "N", "Ga", "N", "Ga", "N", "Ga", "N", "Ga", "N", "Ga", "N", "Ga", "N", "Ga", "N", "Ga", "N", "Ga", "Ga", "Ga", "Ga", "N", "N", "N", "N", "N", "N", "Ga", "N", "Ga", "N", "Ga", "Ga", "Ga", "Ga", "Ga", "N", "N", "Ga", "N", "N", "N", "Ga", "N", "Ti", "N", "N", "Ga", "Ga", "Ti", "Ti", "Ti", "Ti", "P", "P", "Ti", "Ti", "P", "P", "P", "P", "Ti", "Ti", "Ti", "Ti", "Ti", "Ti", "P", "P", "Ti", "Ti", "P", "P", "P", "P", "Ti", "Ti", "Ti", "Ti", "Ti", "Ti", "P", "P", "Ti", "Ti", "P", "P", "P", "P", "Ti", "Ti", "Ti", "Ti", "Ti", "Ti"], "cartesian_positions_angstrom": [[5.118, 8.906, -16.248], [1.991, 2.547, -16.125], [0.698, 7.555, -15.469], [3.98, 3.843, -15.333], [6.168, 5.17, -15.335], [2.981, 6.214, -15.179], [5.221, 1.667, -14.96], [2.027, 9.738, -14.962], [3.831, 8.296, -14.362], [0.592, 3.174, -14.311], [6.248, 8.305, -13.232], [3.286, 0.78, -13.158], [0.108, 0.471, -13.054], [6.238, 5.751, -12.931], [3.012, 5.163, -12.901], [4.984, 2.872, -12.15], [4.833, 0.712, -12.001], [1.566, 2.722, -11.984], [1.726, 0.647, -11.954], [1.811, 7.835, -11.952], [1.506, 5.839, -11.881], [4.598, 5.74, -11.879], [4.41, 7.751, -11.847], [4.791, 10.406, -10.152], [4.813, 3.216, -10.162], [1.626, 10.382, -10.112], [1.607, 3.225, -10.112], [1.599, 8.426, -10.112], [4.75, 8.433, -10.101], [1.567, 5.173, -10.036], [4.755, 5.144, -10.021], [0.014, 0.616, -9.228], [3.212, 0.625, -9.209], [3.221, 2.575, -9.223], [6.368, 7.786, -9.206], [0.004, 2.569, -9.202], [6.35, 5.831, -9.175], [3.164, 5.827, -9.158], [3.168, 7.784, -9.128], [0.004, 10.378, -7.359], [3.198, 3.222, -7.382], [6.372, 8.422, -7.375], [3.198, 10.39, -7.346], [0.003, 3.228, -7.374], [6.368, 5.184, -7.322], [3.179, 5.175, -7.313], [3.182, 8.434, -7.331], [1.596, 0.634, -6.451], [4.792, 0.635, -6.446], [4.775, 5.83, -6.429], [1.585, 5.83, -6.428], [1.6, 2.59, -6.444], [4.788, 2.59, -6.436], [4.785, 7.787, -6.424], [1.583, 7.788, -6.422], [4.785, 0.002, -4.592], [4.784, 8.433, -4.602], [4.783, 5.191, -4.583], [4.783, 3.236, -4.608], [1.594, 0.003, -4.595], [1.591, 8.434, -4.601], [1.593, 5.19, -4.583], [1.595, 3.234, -4.612], [3.188, 7.792, -3.682], [3.188, 5.836, -3.682], [3.188, 2.599, -3.682], [3.188, 0.642, -3.682], [6.377, 7.792, -3.682], [6.377, 5.836, -3.682], [6.377, 2.599, -3.682], [6.377, 0.642, -3.682], [6.377, 0.002, -1.841], [6.377, 8.433, -1.841], [6.377, 5.196, -1.841], [6.377, 3.239, -1.841], [3.188, 0.002, -1.841], [3.188, 8.433, -1.841], [3.188, 5.196, -1.841], [3.188, 3.239, -1.841], [4.783, 7.792, -0.92], [4.783, 5.836, -0.92], [4.783, 2.599, -0.92], [4.783, 0.642, -0.92], [1.594, 7.792, -0.92], [1.594, 5.836, -0.92], [1.594, 2.599, -0.92], [1.594, 0.642, -0.92], [1.594, 0.002, 0.92], [1.594, 8.433, 0.92], [1.594, 5.196, 0.92], [1.594, 3.239, 0.92], [4.783, 0.002, 0.92], [4.783, 8.433, 0.92], [4.783, 5.196, 0.92], [4.783, 3.239, 0.92], [6.377, 7.792, 1.841], [6.377, 5.836, 1.841], [6.377, 2.599, 1.841], [6.377, 0.642, 1.841], [3.188, 7.792, 1.841], [3.188, 5.836, 1.841], [3.188, 2.599, 1.841], [3.188, 0.642, 1.841], [3.188, 0.002, 3.682], [3.188, 8.433, 3.682], [3.188, 5.196, 3.682], [3.188, 3.239, 3.682], [6.377, 0.002, 3.682], [6.377, 8.433, 3.682], [6.377, 5.196, 3.682], [6.377, 3.239, 3.682], [1.596, 7.788, 4.578], [1.589, 5.834, 4.614], [1.594, 2.605, 4.597], [1.597, 0.648, 4.597], [4.783, 7.792, 4.59], [4.779, 5.837, 4.613], [4.784, 2.601, 4.588], [4.784, 0.643, 4.602], [1.614, 10.4, 6.409], [4.798, 10.387, 6.419], [1.574, 5.188, 6.437], [4.76, 5.198, 6.438], [4.783, 3.246, 6.437], [1.604, 8.439, 6.429], [4.79, 8.428, 6.455], [1.59, 3.236, 6.463], [0.021, 0.654, 7.333], [3.207, 0.644, 7.344], [0.03, 7.778, 7.323], [3.158, 5.838, 7.374], [3.176, 7.786, 7.338], [6.352, 5.826, 7.385], [3.206, 2.608, 7.355], [6.358, 2.614, 7.366], [0.092, 10.408, 9.124], [3.236, 10.402, 9.148], [3.099, 5.211, 9.202], [0.08, 8.438, 9.177], [3.243, 3.266, 9.192], [6.302, 5.207, 9.216], [3.193, 8.44, 9.211], [6.315, 3.26, 9.246], [1.653, 0.747, 10.046], [1.602, 2.746, 10.03], [4.855, 0.514, 10.068], [4.839, 7.811, 10.044], [4.671, 5.872, 10.131], [1.503, 5.881, 10.166], [4.772, 2.613, 10.373], [1.627, 7.951, 10.371], [5.237, 10.334, 11.883], [2.086, 0.981, 11.936], [1.142, 5.708, 12.09], [4.333, 5.647, 12.172], [2.415, 3.543, 12.293], [5.595, 7.812, 12.371], [4.396, 2.429, 13.275], [1.244, 8.851, 13.284], [0.296, 1.095, 13.404], [3.486, 10.164, 13.415], [5.745, 4.423, 13.659], [2.56, 6.83, 13.694], [1.256, 3.073, 14.539], [4.438, 8.208, 14.566], [0.219, 6.317, 14.908], [3.418, 4.95, 14.935], [2.15, 0.439, 15.303], [5.339, 0.459, 15.303], [0.405, 8.834, 15.577], [3.588, 2.444, 15.584], [2.311, 7.517, 16.392], [5.498, 3.75, 16.406], [1.484, 4.964, 16.421], [4.684, 6.299, 16.43], [0.429, 1.735, 16.782], [3.614, 9.539, 16.78], [5.533, 8.245, 17.614], [2.336, 3.026, 17.636], [4.445, 1.145, 17.916], [1.258, 10.129, 17.918], [0.107, 5.624, 18.336], [3.29, 5.637, 18.332], [4.685, 3.663, 18.712], [1.499, 7.597, 18.679], [0.207, 2.312, 19.44], [3.418, 8.944, 19.395], [5.744, 10.198, 19.484], [2.559, 1.084, 19.49], [4.711, 6.919, 19.859], [1.509, 4.326, 19.87], [3.394, 3.026, 20.711], [0.202, 8.265, 20.632], [2.302, 6.363, 20.929], [5.558, 4.886, 20.938], [4.354, 0.423, 21.415], [1.15, 0.447, 21.404]]}, "structure_relaxed_in_r2scan": {"lattice_angstrom": [[6.377, 0.0, 0.0], [0.0, 10.388, 0.0], [-2.529, -0.118, 37.875]], "species": ["P", "P", "Ti", "Ti", "P", "P", "P", "P", "Ti", "Ti", "P", "Ti", "Ti", "Ti", "Ti", "Ga", "N", "Ga", "N", "Ga", "N", "N", "Ga", "Ga", "N", "Ga", "N", "N", "N", "Ga", "Ga", "N", "N", "Ga", "Ga", "Ga", "N", "N", "Ga", "Ga", "N", "N", "Ga", "N", "Ga", "Ga", "N", "N", "N", "N", "N", "Ga", "Ga", "Ga", "Ga", "Ga", "N", "Ga", "N", "Ga", "N", "Ga", "N", "Ga", "N", "Ga", "N", "Ga", "N", "Ga", "N", "Ga", "N", "Ga", "N", "Ga", "N", "Ga", "N", "Ga", "N", "Ga", "N", "Ga", "N", "Ga", "N", "Ga", "N", "Ga", "N", "Ga", "N", "Ga", "N", "Ga", "N", "Ga", "N", "Ga", "N", "Ga", "N", "Ga", "N", "Ga", "N", "Ga", "N", "Ga", "N", "Ga", "N", "Ga", "N", "Ga", "N", "Ga", "N", "Ga", "Ga", "Ga", "Ga", "N", "N", "N", "N", "N", "N", "Ga", "N", "Ga", "N", "Ga", "Ga", "Ga", "Ga", "Ga", "N", "N", "Ga", "N", "N", "N", "Ga", "N", "Ti", "N", "N", "Ga", "Ga", "Ti", "Ti", "Ti", "Ti", "P", "P", "Ti", "Ti", "P", "P", "P", "P", "Ti", "Ti", "Ti", "Ti", "Ti", "Ti", "P", "P", "Ti", "Ti", "P", "P", "P", "P", "Ti", "Ti", "Ti", "Ti", "Ti", "Ti", "P", "P", "Ti", "Ti", "P", "P", "P", "P", "Ti", "Ti", "Ti", "Ti", "Ti", "Ti"], "cartesian_positions_angstrom": [[5.068, 8.922, -16.249], [1.936, 2.556, -16.155], [0.635, 7.605, -15.459], [3.926, 3.837, -15.35], [6.13, 5.21, -15.348], [2.929, 6.198, -15.196], [5.198, 1.674, -14.959], [2.036, 9.735, -14.981], [3.801, 8.238, -14.345], [0.536, 3.213, -14.322], [6.254, 8.323, -13.206], [3.225, 0.832, -13.17], [0.082, 0.494, -13.055], [6.286, 5.721, -12.925], [3.066, 5.108, -12.882], [4.962, 2.888, -12.165], [4.809, 0.724, -12.009], [1.541, 2.791, -12.03], [1.699, 0.674, -11.948], [1.847, 7.826, -11.965], [1.542, 5.847, -11.864], [4.636, 5.74, -11.851], [4.442, 7.73, -11.832], [4.788, 10.422, -10.176], [4.815, 3.228, -10.139], [1.621, 10.39, -10.134], [1.605, 3.245, -10.113], [1.611, 8.437, -10.103], [4.752, 8.45, -10.079], [1.576, 5.189, -10.042], [4.765, 5.15, -10.017], [0.012, 0.627, -9.223], [3.208, 0.639, -9.208], [3.213, 2.588, -9.244], [6.376, 7.799, -9.219], [0.009, 2.581, -9.217], [6.359, 5.847, -9.16], [3.172, 5.845, -9.143], [3.173, 7.802, -9.132], [0.004, 10.386, -7.376], [3.196, 3.23, -7.374], [6.376, 8.431, -7.364], [3.198, 10.399, -7.364], [0.006, 3.235, -7.364], [6.373, 5.191, -7.331], [3.182, 5.183, -7.322], [3.185, 8.444, -7.318], [1.596, 0.64, -6.448], [4.792, 0.641, -6.443], [4.779, 5.835, -6.421], [1.588, 5.836, -6.42], [1.6, 2.595, -6.451], [4.788, 2.596, -6.448], [4.788, 7.792, -6.432], [1.584, 7.794, -6.428], [4.784, 0.003, -4.603], [4.784, 8.435, -4.595], [4.783, 5.191, -4.591], [4.783, 3.236, -4.602], [1.594, 0.004, -4.604], [1.592, 8.436, -4.593], [1.593, 5.19, -4.59], [1.596, 3.235, -4.604], [3.188, 7.792, -3.682], [3.188, 5.836, -3.682], [3.188, 2.599, -3.682], [3.188, 0.642, -3.682], [6.377, 7.792, -3.682], [6.377, 5.836, -3.682], [6.377, 2.599, -3.682], [6.377, 0.642, -3.682], [6.377, 0.002, -1.841], [6.377, 8.433, -1.841], [6.377, 5.196, -1.841], [6.377, 3.239, -1.841], [3.188, 0.002, -1.841], [3.188, 8.433, -1.841], [3.188, 5.196, -1.841], [3.188, 3.239, -1.841], [4.783, 7.792, -0.92], [4.783, 5.836, -0.92], [4.783, 2.599, -0.92], [4.783, 0.642, -0.92], [1.594, 7.792, -0.92], [1.594, 5.836, -0.92], [1.594, 2.599, -0.92], [1.594, 0.642, -0.92], [1.594, 0.002, 0.92], [1.594, 8.433, 0.92], [1.594, 5.196, 0.92], [1.594, 3.239, 0.92], [4.783, 0.002, 0.92], [4.783, 8.433, 0.92], [4.783, 5.196, 0.92], [4.783, 3.239, 0.92], [6.377, 7.792, 1.841], [6.377, 5.836, 1.841], [6.377, 2.599, 1.841], [6.377, 0.642, 1.841], [3.188, 7.792, 1.841], [3.188, 5.836, 1.841], [3.188, 2.599, 1.841], [3.188, 0.642, 1.841], [3.188, 0.002, 3.682], [3.188, 8.433, 3.682], [3.188, 5.196, 3.682], [3.188, 3.239, 3.682], [6.377, 0.002, 3.682], [6.377, 8.433, 3.682], [6.377, 5.196, 3.682], [6.377, 3.239, 3.682], [1.595, 7.789, 4.594], [1.589, 5.834, 4.603], [1.592, 2.604, 4.61], [1.596, 0.648, 4.586], [4.783, 7.791, 4.604], [4.779, 5.837, 4.602], [4.785, 2.6, 4.6], [4.785, 0.643, 4.59], [1.609, 10.401, 6.418], [4.798, 10.386, 6.424], [1.57, 5.188, 6.447], [4.758, 5.198, 6.447], [4.786, 3.245, 6.432], [1.6, 8.441, 6.428], [4.789, 8.428, 6.448], [1.588, 3.236, 6.457], [0.016, 0.658, 7.32], [3.208, 0.649, 7.321], [0.026, 7.777, 7.349], [3.156, 5.844, 7.356], [3.175, 7.788, 7.36], [6.35, 5.829, 7.371], [3.207, 2.61, 7.368], [6.358, 2.617, 7.393], [0.086, 10.401, 9.132], [3.228, 10.399, 9.146], [3.086, 5.216, 9.208], [0.063, 8.438, 9.181], [3.244, 3.274, 9.179], [6.284, 5.216, 9.234], [3.185, 8.447, 9.205], [6.319, 3.266, 9.251], [1.652, 0.756, 9.997], [1.614, 2.747, 10.05], [4.847, 0.538, 10.046], [4.822, 7.848, 10.082], [4.653, 5.896, 10.109], [1.493, 5.894, 10.133], [4.766, 2.603, 10.402], [1.62, 7.951, 10.422], [5.253, 10.311, 11.857], [2.101, 0.897, 11.91], [1.192, 5.659, 12.081], [4.351, 5.634, 12.123], [2.443, 3.527, 12.278], [5.625, 7.775, 12.381], [4.408, 2.437, 13.264], [1.277, 8.83, 13.242], [0.326, 1.08, 13.394], [3.54, 10.168, 13.428], [5.746, 4.42, 13.675], [2.566, 6.818, 13.722], [1.278, 3.061, 14.494], [4.45, 8.199, 14.541], [0.235, 6.322, 14.88], [3.443, 4.947, 14.93], [2.127, 0.434, 15.259], [5.326, 0.447, 15.274], [0.41, 8.849, 15.556], [3.59, 2.419, 15.56], [2.306, 7.509, 16.381], [5.505, 3.742, 16.38], [1.502, 4.959, 16.402], [4.711, 6.293, 16.42], [0.422, 1.73, 16.757], [3.608, 9.535, 16.757], [5.529, 8.232, 17.594], [2.33, 3.02, 17.605], [4.448, 1.139, 17.887], [1.275, 10.127, 17.872], [0.109, 5.613, 18.304], [3.28, 5.641, 18.305], [4.69, 3.67, 18.668], [1.502, 7.584, 18.658], [0.196, 2.308, 19.427], [3.4, 8.951, 19.377], [5.74, 10.197, 19.447], [2.555, 1.075, 19.46], [4.702, 6.928, 19.828], [1.508, 4.318, 19.831], [3.409, 3.018, 20.634], [0.206, 8.275, 20.594], [2.292, 6.353, 20.879], [5.537, 4.91, 20.893], [4.353, 0.392, 21.39], [1.153, 0.463, 21.397]]}}, {"contact_face": "(211)", "contact_strains_percent": [4.5, -5.8], "area_angstrom2": 66.2, "formula": "Ga54N57P24Ti38", "electron_barrier_eV": 0.68, "hole_barrier_eV": 2.47, "interface_energy_J_per_m2": 0.79, "rough_electron_barriers_at_the_semiconductors_upper_and_lower_faces_from_the_field_in_its_middle_eV": [0.61, 0.75], "k_mesh": [4, 4, 1], "largest_force_eV_per_angstrom": 0.067, "relaxation_settled": true, "thickest_mixed_layer_angstrom": 0.2, "contact_atoms": 62, "contact_atoms_over_3.6_angstrom_from_the_semiconductors": 35, "structure_from_the_learned_potential": {"lattice_angstrom": [[3.188, 5.194, 0.0], [-9.565, 5.194, 0.0], [-1.145, 3.524, 33.44]], "species": ["Ti", "Ti", "P", "P", "P", "Ti", "P", "Ti", "P", "P", "Ti", "Ti", "Ti", "Ti", "Ga", "N", "Ga", "Ga", "N", "Ti", "N", "N", "N", "Ga", "N", "Ga", "N", "Ga", "Ga", "N", "N", "Ga", "N", "N", "N", "Ga", "Ga", "Ga", "Ga", "N", "Ga", "N", "Ga", "N", "Ga", "N", "Ga", "N", "Ga", "N", "Ga", "N", "Ga", "N", "Ga", "N", "Ga", "N", "Ga", "N", "Ga", "N", "Ga", "N", "Ga", "N", "Ga", "N", "Ga", "N", "Ga", "N", "Ga", "N", "Ga", "N", "Ga", "N", "Ga", "N", "Ga", "N", "Ga", "N", "Ga", "N", "Ga", "N", "Ga", "N", "Ga", "N", "Ga", "N", "Ga", "N", "Ga", "N", "Ga", "N", "Ga", "N", "Ga", "Ga", "Ga", "Ga", "N", "N", "N", "N", "N", "N", "N", "Ga", "Ga", "Ga", "N", "Ga", "Ga", "Ga", "N", "Ga", "N", "N", "N", "Ti", "N", "Ti", "Ti", "Ti", "Ti", "Ti", "Ti", "P", "P", "P", "P", "Ti", "Ti", "P", "P", "Ti", "Ti", "Ti", "Ti", "Ti", "Ti", "P", "P", "Ti", "Ti", "P", "P", "P", "P", "Ti", "Ti", "Ti", "Ti", "Ti", "Ti", "P", "P", "Ti", "Ti", "P", "P", "P", "P", "Ti", "Ti", "Ti", "Ti"], "cartesian_positions_angstrom": [[-5.992, 4.543, -12.979], [-4.326, 7.189, -12.946], [-5.362, 9.593, -12.546], [-3.191, 5.097, -12.488], [0.199, 5.485, -12.056], [-2.863, 2.78, -11.936], [-0.317, 2.25, -11.776], [1.807, 3.514, -11.688], [-6.268, 6.677, -11.575], [-2.176, 7.972, -11.407], [-7.973, 5.395, -10.337], [-1.654, 5.792, -10.365], [-4.77, 5.112, -10.33], [1.562, 5.858, -10.108], [-6.172, 8.343, -9.408], [-6.414, 4.918, -9.246], [0.496, 2.806, -9.276], [-3.17, 2.796, -9.25], [-3.305, 5.945, -9.202], [-3.402, 7.996, -9.175], [0.133, 0.819, -9.133], [-0.132, 5.939, -9.09], [0.037, 3.281, -7.412], [-3.203, 5.246, -7.356], [-6.382, 8.481, -7.388], [-6.395, 5.108, -7.311], [-3.185, 3.29, -7.37], [-9.548, 5.253, -7.321], [-0.014, 5.22, -7.31], [-3.208, 8.324, -7.266], [-4.825, 5.806, -6.45], [-1.567, 2.629, -6.477], [-7.943, 5.848, -6.436], [1.598, 5.869, -6.44], [-1.608, 5.829, -6.418], [-7.948, 7.814, -6.448], [-1.561, 7.768, -6.416], [-4.852, 7.756, -6.415], [-1.597, 5.185, -4.576], [-1.589, 3.234, -4.626], [1.595, 5.205, -4.589], [1.595, 3.244, -4.616], [-4.784, 5.187, -4.581], [-4.776, 3.236, -4.603], [-7.97, 5.195, -4.581], [-4.792, 8.428, -4.607], [-3.188, 2.599, -3.682], [0.0, 5.836, -3.682], [0.0, 2.599, -3.682], [0.0, 0.642, -3.682], [-3.188, 7.792, -3.682], [-3.188, 5.836, -3.682], [-6.377, 7.792, -3.682], [-6.377, 5.836, -3.682], [0.0, 5.196, -1.841], [0.0, 3.239, -1.841], [0.0, 0.002, -1.841], [-6.377, 8.433, -1.841], [-3.188, 5.196, -1.841], [-3.188, 3.239, -1.841], [-6.377, 5.196, -1.841], [-3.188, 8.433, -1.841], [-1.594, 2.599, -0.92], [1.594, 5.836, -0.92], [1.594, 2.599, -0.92], [-7.971, 5.836, -0.92], [-4.783, 2.599, -0.92], [-1.594, 5.836, -0.92], [-4.783, 7.792, -0.92], [-4.783, 5.836, -0.92], [1.594, 5.196, 0.92], [1.594, 3.239, 0.92], [-7.971, 5.196, 0.92], [-4.783, 8.433, 0.92], [-1.594, 5.196, 0.92], [-1.594, 3.239, 0.92], [-4.783, 5.196, 0.92], [-4.783, 3.239, 0.92], [0.0, 2.599, 1.841], [0.0, 0.642, 1.841], [-6.377, 7.792, 1.841], [-6.377, 5.836, 1.841], [-3.188, 2.599, 1.841], [0.0, 5.836, 1.841], [-3.188, 7.792, 1.841], [-3.188, 5.836, 1.841], [0.0, 0.002, 3.682], [-6.377, 8.433, 3.682], [-6.377, 5.196, 3.682], [-3.188, 8.433, 3.682], [0.0, 5.196, 3.682], [0.0, 3.239, 3.682], [-3.188, 5.196, 3.682], [-3.188, 3.239, 3.682], [1.599, 2.612, 4.588], [-7.959, 5.853, 4.56], [-4.782, 7.788, 4.601], [-4.782, 5.832, 4.615], [-1.6, 2.596, 4.59], [1.583, 5.836, 4.604], [-4.787, 2.605, 4.604], [-1.594, 5.837, 4.61], [-7.91, 5.213, 6.353], [-1.604, 5.182, 6.418], [1.573, 5.201, 6.427], [-4.785, 5.198, 6.446], [1.602, 3.257, 6.452], [-1.631, 3.223, 6.466], [-4.794, 3.236, 6.478], [-4.776, 8.453, 6.468], [0.036, 0.684, 7.171], [-3.193, 5.86, 7.34], [-6.358, 5.875, 7.354], [-0.006, 2.628, 7.327], [-6.375, 7.837, 7.391], [-3.219, 2.556, 7.382], [-0.039, 5.779, 7.428], [-3.201, 7.836, 7.42], [-9.237, 5.338, 8.935], [-2.958, 5.237, 9.124], [0.05, 3.195, 9.241], [-6.577, 5.388, 9.273], [-3.271, 3.162, 9.249], [-3.289, 8.54, 9.288], [-6.376, 8.55, 9.326], [0.032, 5.169, 9.366], [1.765, 5.983, 9.682], [-7.973, 7.62, 10.226], [-1.697, 2.642, 10.347], [-4.835, 7.703, 10.426], [-4.905, 3.081, 10.407], [2.514, 4.978, 11.192], [-2.409, 5.562, 11.518], [-4.888, 5.276, 11.601], [0.033, 6.168, 11.803], [0.655, 1.336, 12.423], [-6.275, 8.246, 12.427], [-7.178, 4.561, 12.48], [0.516, 3.852, 12.572], [-2.704, 7.65, 12.733], [-1.881, 3.717, 12.892], [-4.827, 6.704, 13.641], [-1.609, 1.473, 13.696], [-4.158, 3.973, 13.792], [-1.329, 5.963, 13.993], [-7.718, 7.22, 14.458], [-6.15, 9.81, 14.341], [-6.566, 5.136, 14.711], [0.988, 4.447, 14.817], [-3.128, 8.072, 15.445], [-1.266, 3.615, 15.495], [-3.494, 2.306, 15.483], [-3.213, 5.534, 15.484], [-0.034, 1.508, 15.916], [-5.59, 8.066, 15.912], [-5.336, 5.809, 16.725], [1.005, 5.892, 16.776], [1.702, 3.168, 17.002], [-8.133, 5.056, 16.996], [-1.836, 6.327, 17.348], [-3.476, 3.747, 17.407], [-0.688, 4.262, 17.786], [-5.919, 3.55, 17.781], [-0.383, 1.997, 18.554], [-4.961, 7.956, 18.596], [-7.193, 6.614, 18.56], [2.75, 4.676, 18.628], [-3.705, 5.846, 18.92], [-2.892, 1.969, 18.941], [0.53, 4.929, 19.812], [-5.862, 5.008, 19.793], [-1.998, 7.421, 19.926], [-2.196, 4.164, 19.953]]}, "structure_relaxed_in_r2scan": {"lattice_angstrom": [[3.188, 5.194, 0.0], [-9.565, 5.194, 0.0], [-1.234, 3.657, 33.443]], "species": ["Ti", "Ti", "P", "P", "P", "Ti", "P", "Ti", "P", "P", "Ti", "Ti", "Ti", "Ti", "Ga", "N", "Ga", "Ga", "N", "Ti", "N", "N", "N", "Ga", "N", "Ga", "N", "Ga", "Ga", "N", "N", "Ga", "N", "N", "N", "Ga", "Ga", "Ga", "Ga", "N", "Ga", "N", "Ga", "N", "Ga", "N", "Ga", "N", "Ga", "N", "Ga", "N", "Ga", "N", "Ga", "N", "Ga", "N", "Ga", "N", "Ga", "N", "Ga", "N", "Ga", "N", "Ga", "N", "Ga", "N", "Ga", "N", "Ga", "N", "Ga", "N", "Ga", "N", "Ga", "N", "Ga", "N", "Ga", "N", "Ga", "N", "Ga", "N", "Ga", "N", "Ga", "N", "Ga", "N", "Ga", "N", "Ga", "N", "Ga", "N", "Ga", "N", "Ga", "Ga", "Ga", "Ga", "N", "N", "N", "N", "N", "N", "N", "Ga", "Ga", "Ga", "N", "Ga", "Ga", "Ga", "N", "Ga", "N", "N", "N", "Ti", "N", "Ti", "Ti", "Ti", "Ti", "Ti", "Ti", "P", "P", "P", "P", "Ti", "Ti", "P", "P", "Ti", "Ti", "Ti", "Ti", "Ti", "Ti", "P", "P", "Ti", "Ti", "P", "P", "P", "P", "Ti", "Ti", "Ti", "Ti", "Ti", "Ti", "P", "P", "Ti", "Ti", "P", "P", "P", "P", "Ti", "Ti", "Ti", "Ti"], "cartesian_positions_angstrom": [[-5.939, 4.489, -12.981], [-4.271, 7.116, -12.952], [-5.303, 9.506, -12.532], [-3.185, 5.046, -12.445], [0.164, 5.413, -12.028], [-2.827, 2.727, -11.943], [-0.275, 2.136, -11.764], [1.815, 3.465, -11.603], [-6.261, 6.652, -11.647], [-2.089, 7.981, -11.365], [-8.035, 5.469, -10.386], [-1.632, 5.829, -10.348], [-4.811, 5.166, -10.286], [1.558, 5.853, -10.093], [-6.18, 8.328, -9.422], [-6.51, 4.954, -9.26], [0.453, 2.799, -9.27], [-3.175, 2.808, -9.26], [-3.338, 5.991, -9.192], [-3.378, 8.039, -9.212], [0.091, 0.8, -9.098], [-0.152, 5.952, -9.057], [0.037, 3.282, -7.38], [-3.206, 5.258, -7.368], [-6.374, 8.475, -7.377], [-6.405, 5.1, -7.322], [-3.18, 3.301, -7.355], [-9.556, 5.242, -7.313], [-0.017, 5.217, -7.298], [-3.19, 8.332, -7.26], [-4.831, 5.812, -6.448], [-1.57, 2.629, -6.479], [-7.948, 5.85, -6.427], [1.594, 5.871, -6.422], [-1.612, 5.838, -6.406], [-7.946, 7.812, -6.454], [-1.556, 7.779, -6.42], [-4.836, 7.758, -6.43], [-1.599, 5.186, -4.584], [-1.59, 3.236, -4.61], [1.594, 5.202, -4.593], [1.597, 3.244, -4.602], [-4.785, 5.188, -4.594], [-4.776, 3.24, -4.586], [-7.969, 5.193, -4.59], [-4.789, 8.429, -4.596], [-3.188, 2.599, -3.682], [0.0, 5.836, -3.682], [0.0, 2.599, -3.682], [0.0, 0.642, -3.682], [-3.188, 7.792, -3.682], [-3.188, 5.836, -3.682], [-6.377, 7.792, -3.682], [-6.377, 5.836, -3.682], [0.0, 5.196, -1.841], [0.0, 3.239, -1.841], [0.0, 0.002, -1.841], [-6.377, 8.433, -1.841], [-3.188, 5.196, -1.841], [-3.188, 3.239, -1.841], [-6.377, 5.196, -1.841], [-3.188, 8.433, -1.841], [-1.594, 2.599, -0.92], [1.594, 5.836, -0.92], [1.594, 2.599, -0.92], [-7.971, 5.836, -0.92], [-4.783, 2.599, -0.92], [-1.594, 5.836, -0.92], [-4.783, 7.792, -0.92], [-4.783, 5.836, -0.92], [1.594, 5.196, 0.92], [1.594, 3.239, 0.92], [-7.971, 5.196, 0.92], [-4.783, 8.433, 0.92], [-1.594, 5.196, 0.92], [-1.594, 3.239, 0.92], [-4.783, 5.196, 0.92], [-4.783, 3.239, 0.92], [0.0, 2.599, 1.841], [0.0, 0.642, 1.841], [-6.377, 7.792, 1.841], [-6.377, 5.836, 1.841], [-3.188, 2.599, 1.841], [0.0, 5.836, 1.841], [-3.188, 7.792, 1.841], [-3.188, 5.836, 1.841], [0.0, 0.002, 3.682], [-6.377, 8.433, 3.682], [-6.377, 5.196, 3.682], [-3.188, 8.433, 3.682], [0.0, 5.196, 3.682], [0.0, 3.239, 3.682], [-3.188, 5.196, 3.682], [-3.188, 3.239, 3.682], [1.596, 2.609, 4.594], [-7.959, 5.852, 4.549], [-4.781, 7.782, 4.599], [-4.78, 5.828, 4.604], [-1.599, 2.594, 4.602], [1.584, 5.836, 4.593], [-4.785, 2.599, 4.609], [-1.592, 5.833, 4.604], [-7.911, 5.208, 6.357], [-1.591, 5.178, 6.436], [1.568, 5.196, 6.438], [-4.779, 5.19, 6.456], [1.592, 3.251, 6.436], [-1.631, 3.218, 6.463], [-4.79, 3.231, 6.462], [-4.774, 8.45, 6.436], [0.038, 0.665, 7.168], [-3.189, 5.861, 7.334], [-6.355, 5.866, 7.336], [-0.004, 2.604, 7.337], [-6.375, 7.818, 7.36], [-3.224, 2.532, 7.387], [-0.027, 5.77, 7.429], [-3.204, 7.829, 7.395], [-9.247, 5.297, 8.957], [-2.899, 5.23, 9.119], [0.032, 3.17, 9.228], [-6.64, 5.414, 9.284], [-3.294, 3.208, 9.227], [-3.292, 8.563, 9.233], [-6.363, 8.481, 9.232], [0.068, 5.125, 9.452], [1.794, 6.033, 9.671], [-7.951, 7.68, 10.252], [-1.72, 2.655, 10.285], [-4.815, 7.806, 10.393], [-4.948, 3.172, 10.392], [2.432, 5.113, 11.256], [-2.468, 5.624, 11.501], [-4.978, 5.412, 11.47], [-0.009, 6.211, 11.766], [0.647, 1.429, 12.429], [-6.291, 8.356, 12.374], [-7.219, 4.65, 12.442], [0.383, 3.901, 12.552], [-2.738, 7.748, 12.68], [-1.98, 3.752, 12.858], [-4.88, 6.798, 13.587], [-1.617, 1.526, 13.646], [-4.196, 4.037, 13.776], [-1.394, 6.044, 13.914], [-7.708, 7.284, 14.426], [-6.22, 9.903, 14.323], [-6.594, 5.178, 14.676], [0.934, 4.484, 14.782], [-3.161, 8.119, 15.479], [-1.316, 3.681, 15.52], [-3.549, 2.356, 15.457], [-3.241, 5.588, 15.453], [-0.041, 1.604, 15.894], [-5.613, 8.124, 15.872], [-5.347, 5.86, 16.669], [0.982, 5.961, 16.715], [1.718, 3.19, 16.981], [-8.19, 5.134, 16.966], [-1.867, 6.38, 17.325], [-3.477, 3.79, 17.414], [-0.73, 4.323, 17.771], [-5.935, 3.611, 17.778], [-0.428, 2.086, 18.546], [-4.947, 8.016, 18.655], [-7.194, 6.671, 18.561], [2.739, 4.744, 18.587], [-3.719, 5.911, 18.908], [-2.9, 1.997, 18.93], [0.545, 4.958, 19.738], [-5.877, 5.052, 19.764], [-1.946, 7.43, 19.894], [-2.322, 4.219, 19.988]]}}, {"contact_face": "(211)", "contact_strains_percent": [4.5, -5.8], "area_angstrom2": 66.2, "formula": "Ga61N65P25Ti38", "electron_barrier_eV": 0.46, "hole_barrier_eV": 2.69, "interface_energy_J_per_m2": 0.93, "rough_electron_barriers_at_the_semiconductors_upper_and_lower_faces_from_the_field_in_its_middle_eV": [0.57, 0.35], "k_mesh": [4, 4, 1], "largest_force_eV_per_angstrom": 0.102, "relaxation_settled": true, "thickest_mixed_layer_angstrom": 1.7, "contact_atoms": 63, "contact_atoms_over_3.6_angstrom_from_the_semiconductors": 33, "structure_from_the_learned_potential": {"lattice_angstrom": [[3.188, 5.194, 0.0], [-9.565, 5.194, 0.0], [0.105, 0.792, 36.011]], "species": ["P", "P", "P", "Ti", "Ti", "P", "P", "P", "Ti", "Ti", "Ti", "Ti", "N", "N", "Ti", "N", "Ga", "Ti", "N", "N", "P", "Ga", "Ga", "N", "N", "N", "Ga", "Ga", "N", "N", "N", "N", "N", "Ga", "Ga", "Ga", "Ga", "Ga", "N", "Ga", "N", "Ga", "N", "Ga", "N", "Ga", "N", "Ga", "N", "Ga", "N", "Ga", "N", "Ga", "N", "Ga", "N", "Ga", "N", "Ga", "N", "Ga", "N", "Ga", "N", "Ga", "N", "Ga", "N", "Ga", "N", "Ga", "N", "Ga", "N", "Ga", "N", "Ga", "N", "Ga", "N", "Ga", "N", "Ga", "N", "Ga", "N", "Ga", "N", "Ga", "N", "Ga", "N", "Ga", "N", "Ga", "N", "Ga", "N", "Ga", "N", "Ga", "Ga", "Ga", "Ga", "N", "N", "N", "N", "N", "Ga", "Ga", "N", "Ga", "N", "N", "Ga", "Ga", "N", "Ga", "N", "Ga", "Ga", "N", "N", "Ga", "N", "Ga", "N", "Ga", "N", "N", "Ga", "Ga", "N", "Ga", "N", "N", "Ti", "Ga", "N", "Ti", "Ti", "Ti", "Ti", "Ga", "Ti", "P", "P", "Ti", "P", "P", "Ti", "P", "P", "Ti", "Ti", "Ti", "Ti", "Ti", "Ti", "P", "P", "Ti", "Ti", "P", "P", "P", "P", "Ti", "Ti", "Ti", "Ti", "Ti", "Ti", "P", "P", "Ti", "Ti", "P", "P", "P", "P", "Ti", "Ti", "Ti", "Ti", "Ti", "Ti"], "cartesian_positions_angstrom": [[-1.26, 6.916, -12.621], [-6.629, 6.209, -12.495], [-0.41, 0.604, -12.033], [-2.057, 2.584, -11.844], [-6.948, 8.527, -11.778], [-3.491, 4.635, -11.701], [0.066, 4.005, -11.567], [-4.394, 8.41, -11.417], [-1.73, 5.797, -10.492], [-7.998, 5.454, -10.416], [-4.973, 6.062, -10.342], [1.589, 5.595, -10.021], [-1.9, 2.53, -9.745], [-4.55, 2.5, -9.629], [-0.006, 2.805, -9.294], [-6.392, 5.174, -9.27], [-6.649, 8.217, -9.277], [-3.1, 8.174, -9.24], [-3.41, 6.118, -9.169], [0.181, 0.849, -9.072], [-3.2, 2.252, -8.819], [0.023, 5.268, -7.445], [-3.222, 5.264, -7.454], [-3.176, 3.191, -7.415], [-0.012, 3.282, -7.391], [-6.377, 8.483, -7.365], [-6.387, 5.189, -7.327], [-9.526, 5.254, -7.302], [-3.203, 8.42, -7.283], [-1.606, 5.799, -6.493], [-4.789, 5.812, -6.453], [1.598, 5.85, -6.429], [-7.94, 5.871, -6.416], [-7.96, 7.821, -6.44], [-4.813, 7.769, -6.437], [-1.552, 2.604, -6.403], [-1.634, 7.754, -6.397], [-1.594, 5.199, -4.597], [-1.599, 3.248, -4.611], [1.592, 5.193, -4.576], [1.589, 3.244, -4.615], [-4.782, 5.197, -4.587], [-4.772, 3.236, -4.61], [-7.966, 5.194, -4.573], [-4.79, 8.428, -4.616], [-3.188, 2.599, -3.682], [0.0, 5.836, -3.682], [0.0, 2.599, -3.682], [0.0, 0.642, -3.682], [-3.188, 7.792, -3.682], [-3.188, 5.836, -3.682], [-6.377, 7.792, -3.682], [-6.377, 5.836, -3.682], [0.0, 5.196, -1.841], [0.0, 3.239, -1.841], [0.0, 0.002, -1.841], [-6.377, 8.433, -1.841], [-3.188, 5.196, -1.841], [-3.188, 3.239, -1.841], [-6.377, 5.196, -1.841], [-3.188, 8.433, -1.841], [-1.594, 2.599, -0.92], [1.594, 5.836, -0.92], [1.594, 2.599, -0.92], [-7.971, 5.836, -0.92], [-4.783, 2.599, -0.92], [-1.594, 5.836, -0.92], [-4.783, 7.792, -0.92], [-4.783, 5.836, -0.92], [1.594, 5.196, 0.92], [1.594, 3.239, 0.92], [-7.971, 5.196, 0.92], [-4.783, 8.433, 0.92], [-1.594, 5.196, 0.92], [-1.594, 3.239, 0.92], [-4.783, 5.196, 0.92], [-4.783, 3.239, 0.92], [0.0, 2.599, 1.841], [0.0, 0.642, 1.841], [-6.377, 7.792, 1.841], [-6.377, 5.836, 1.841], [-3.188, 2.599, 1.841], [0.0, 5.836, 1.841], [-3.188, 7.792, 1.841], [-3.188, 5.836, 1.841], [0.0, 0.002, 3.682], [-6.377, 8.433, 3.682], [-6.377, 5.196, 3.682], [-3.188, 8.433, 3.682], [0.0, 5.196, 3.682], [0.0, 3.239, 3.682], [-3.188, 5.196, 3.682], [-3.188, 3.239, 3.682], [1.599, 2.598, 4.588], [-7.97, 5.835, 4.608], [-4.785, 7.795, 4.596], [-4.784, 5.839, 4.61], [-1.591, 2.596, 4.584], [1.598, 5.837, 4.605], [-4.787, 2.6, 4.581], [-1.598, 5.838, 4.597], [-1.604, 5.188, 6.416], [-7.968, 5.19, 6.434], [1.611, 5.198, 6.433], [-4.793, 5.201, 6.437], [-4.802, 3.246, 6.426], [1.613, 3.244, 6.435], [-1.582, 3.232, 6.44], [-4.791, 8.429, 6.456], [-0.012, 5.841, 7.318], [-3.203, 2.598, 7.292], [0.033, 2.588, 7.326], [-3.19, 5.834, 7.367], [-3.194, 7.79, 7.345], [-6.386, 5.838, 7.387], [0.022, 0.634, 7.384], [-6.384, 7.801, 7.38], [0.008, 5.202, 9.122], [-3.232, 3.237, 9.139], [-3.21, 5.183, 9.182], [0.072, 3.266, 9.172], [-6.399, 5.183, 9.2], [-6.338, 10.398, 9.232], [-3.195, 8.407, 9.214], [-6.386, 8.443, 9.256], [-1.58, 2.69, 9.921], [1.591, 5.934, 9.945], [-1.586, 7.723, 10.074], [-4.796, 5.817, 10.124], [-4.791, 7.779, 10.126], [-1.589, 5.752, 10.166], [-7.96, 5.867, 10.238], [-7.972, 7.857, 10.236], [1.316, 5.996, 11.801], [-1.55, 3.058, 11.836], [-4.888, 5.104, 11.911], [-4.737, 3.087, 11.917], [-4.785, 8.422, 11.956], [-1.412, 5.017, 12.035], [-7.637, 5.222, 12.07], [1.534, 3.182, 12.177], [-3.13, 8.06, 13.032], [-6.333, 8.156, 13.161], [0.022, 2.388, 13.161], [-3.186, 2.854, 13.225], [-3.352, 5.487, 13.742], [1.127, 4.911, 13.954], [-9.199, 5.224, 14.172], [-1.246, 4.196, 14.452], [-6.868, 5.79, 14.855], [-5.032, 3.869, 14.968], [-4.731, 7.269, 14.947], [-1.615, 6.573, 15.193], [1.453, 2.777, 15.338], [-2.487, 1.528, 15.503], [-6.017, 8.948, 16.256], [-2.824, 3.784, 16.322], [-0.249, 1.255, 16.378], [0.133, 4.467, 16.578], [-3.161, 8.378, 16.951], [-4.77, 5.787, 16.887], [-7.428, 5.312, 17.228], [-2.294, 6.013, 17.377], [-7.696, 7.558, 18.035], [0.024, 6.817, 18.06], [-0.926, 2.941, 18.078], [1.969, 4.906, 18.09], [-4.451, 3.717, 18.458], [-5.249, 7.573, 18.446], [-5.467, 9.821, 19.285], [-2.269, 4.548, 19.324], [-2.993, 7.294, 19.531], [-5.901, 5.384, 19.519], [0.581, 4.107, 19.949], [-0.98, 1.49, 20.007], [-0.545, 6.172, 20.328], [-8.11, 6.889, 20.367], [-4.058, 3.239, 21.057], [-5.888, 7.683, 21.152], [-6.858, 3.846, 21.105], [-4.032, 5.755, 21.128], [2.423, 4.589, 21.543], [-1.556, 3.263, 21.535], [-1.839, 5.526, 22.268], [-8.181, 5.44, 22.369], [0.73, 3.042, 22.574], [0.908, 6.248, 22.586], [-5.364, 4.922, 22.993], [-3.651, 7.542, 22.971]]}, "structure_relaxed_in_r2scan": {"lattice_angstrom": [[3.188, 5.194, 0.0], [-9.565, 5.194, 0.0], [0.262, 0.664, 36.018]], "species": ["P", "P", "P", "Ti", "Ti", "P", "P", "P", "Ti", "Ti", "Ti", "Ti", "N", "N", "Ti", "N", "Ga", "Ti", "N", "N", "P", "Ga", "Ga", "N", "N", "N", "Ga", "Ga", "N", "N", "N", "N", "N", "Ga", "Ga", "Ga", "Ga", "Ga", "N", "Ga", "N", "Ga", "N", "Ga", "N", "Ga", "N", "Ga", "N", "Ga", "N", "Ga", "N", "Ga", "N", "Ga", "N", "Ga", "N", "Ga", "N", "Ga", "N", "Ga", "N", "Ga", "N", "Ga", "N", "Ga", "N", "Ga", "N", "Ga", "N", "Ga", "N", "Ga", "N", "Ga", "N", "Ga", "N", "Ga", "N", "Ga", "N", "Ga", "N", "Ga", "N", "Ga", "N", "Ga", "N", "Ga", "N", "Ga", "N", "Ga", "N", "Ga", "Ga", "Ga", "Ga", "N", "N", "N", "N", "N", "Ga", "Ga", "N", "Ga", "N", "N", "Ga", "Ga", "N", "Ga", "N", "Ga", "Ga", "N", "N", "Ga", "N", "Ga", "N", "Ga", "N", "N", "Ga", "Ga", "N", "Ga", "N", "N", "Ti", "Ga", "N", "Ti", "Ti", "Ti", "Ti", "Ga", "Ti", "P", "P", "Ti", "P", "P", "Ti", "P", "P", "Ti", "Ti", "Ti", "Ti", "Ti", "Ti", "P", "P", "Ti", "Ti", "P", "P", "P", "P", "Ti", "Ti", "Ti", "Ti", "Ti", "Ti", "P", "P", "Ti", "Ti", "P", "P", "P", "P", "Ti", "Ti", "Ti", "Ti", "Ti", "Ti"], "cartesian_positions_angstrom": [[-1.428, 7.06, -12.643], [-6.757, 6.294, -12.464], [-0.525, 0.699, -11.972], [-2.245, 2.722, -11.78], [-7.119, 8.61, -11.774], [-3.624, 4.748, -11.714], [-0.08, 4.104, -11.592], [-4.615, 8.475, -11.277], [-1.801, 5.874, -10.591], [-8.079, 5.594, -10.386], [-5.033, 6.116, -10.255], [1.472, 5.673, -9.911], [-1.918, 2.769, -9.764], [-4.558, 2.511, -9.615], [-0.011, 2.891, -9.301], [-6.448, 5.179, -9.252], [-6.738, 8.323, -9.287], [-3.128, 8.228, -9.241], [-3.451, 6.156, -9.154], [0.123, 0.908, -9.036], [-3.175, 2.332, -8.838], [0.052, 5.2, -7.508], [-3.209, 5.284, -7.467], [-3.185, 3.227, -7.387], [-0.012, 3.233, -7.327], [-6.366, 8.499, -7.364], [-6.383, 5.196, -7.321], [-9.533, 5.279, -7.298], [-3.196, 8.435, -7.263], [-1.582, 5.81, -6.506], [-4.781, 5.829, -6.44], [1.588, 5.841, -6.409], [-7.934, 5.878, -6.397], [-7.957, 7.828, -6.438], [-4.805, 7.782, -6.446], [-1.565, 2.588, -6.401], [-1.62, 7.756, -6.413], [-1.589, 5.201, -4.631], [-1.6, 3.249, -4.593], [1.588, 5.191, -4.588], [1.595, 3.244, -4.592], [-4.78, 5.196, -4.6], [-4.774, 3.234, -4.6], [-7.967, 5.194, -4.582], [-4.79, 8.43, -4.599], [-3.188, 2.599, -3.682], [0.0, 5.836, -3.682], [0.0, 2.599, -3.682], [0.0, 0.642, -3.682], [-3.188, 7.792, -3.682], [-3.188, 5.836, -3.682], [-6.377, 7.792, -3.682], [-6.377, 5.836, -3.682], [0.0, 5.196, -1.841], [0.0, 3.239, -1.841], [0.0, 0.002, -1.841], [-6.377, 8.433, -1.841], [-3.188, 5.196, -1.841], [-3.188, 3.239, -1.841], [-6.377, 5.196, -1.841], [-3.188, 8.433, -1.841], [-1.594, 2.599, -0.92], [1.594, 5.836, -0.92], [1.594, 2.599, -0.92], [-7.971, 5.836, -0.92], [-4.783, 2.599, -0.92], [-1.594, 5.836, -0.92], [-4.783, 7.792, -0.92], [-4.783, 5.836, -0.92], [1.594, 5.196, 0.92], [1.594, 3.239, 0.92], [-7.971, 5.196, 0.92], [-4.783, 8.433, 0.92], [-1.594, 5.196, 0.92], [-1.594, 3.239, 0.92], [-4.783, 5.196, 0.92], [-4.783, 3.239, 0.92], [0.0, 2.599, 1.841], [0.0, 0.642, 1.841], [-6.377, 7.792, 1.841], [-6.377, 5.836, 1.841], [-3.188, 2.599, 1.841], [0.0, 5.836, 1.841], [-3.188, 7.792, 1.841], [-3.188, 5.836, 1.841], [0.0, 0.002, 3.682], [-6.377, 8.433, 3.682], [-6.377, 5.196, 3.682], [-3.188, 8.433, 3.682], [0.0, 5.196, 3.682], [0.0, 3.239, 3.682], [-3.188, 5.196, 3.682], [-3.188, 3.239, 3.682], [1.599, 2.598, 4.596], [-7.971, 5.835, 4.598], [-4.785, 7.794, 4.604], [-4.784, 5.839, 4.599], [-1.592, 2.596, 4.595], [1.598, 5.836, 4.597], [-4.787, 2.599, 4.591], [-1.597, 5.838, 4.587], [-1.601, 5.191, 6.421], [-7.97, 5.193, 6.437], [1.609, 5.201, 6.442], [-4.789, 5.202, 6.441], [-4.8, 3.248, 6.421], [1.612, 3.245, 6.429], [-1.584, 3.234, 6.436], [-4.789, 8.431, 6.448], [-0.011, 5.844, 7.31], [-3.204, 2.6, 7.309], [0.031, 2.592, 7.336], [-3.187, 5.836, 7.351], [-3.192, 7.79, 7.356], [-6.386, 5.841, 7.365], [0.02, 0.638, 7.372], [-6.383, 7.802, 7.385], [0.004, 5.216, 9.145], [-3.234, 3.245, 9.136], [-3.197, 5.189, 9.195], [0.069, 3.275, 9.156], [-6.397, 5.185, 9.196], [-6.345, 10.4, 9.246], [-3.189, 8.415, 9.201], [-6.383, 8.447, 9.235], [-1.578, 2.691, 9.922], [1.593, 5.935, 9.951], [-1.588, 7.714, 10.097], [-4.793, 5.83, 10.082], [-4.786, 7.787, 10.126], [-1.588, 5.758, 10.151], [-7.954, 5.859, 10.202], [-7.97, 7.839, 10.21], [1.278, 6.052, 11.828], [-1.58, 3.06, 11.826], [-4.949, 5.147, 11.895], [-4.773, 3.114, 11.92], [-4.798, 8.431, 11.944], [-1.419, 5.006, 12.112], [-7.636, 5.269, 12.084], [1.55, 3.111, 12.116], [-3.153, 8.142, 13.033], [-6.371, 8.145, 13.132], [0.007, 2.442, 13.12], [-3.197, 2.866, 13.24], [-3.472, 5.542, 13.768], [1.104, 4.911, 13.966], [-9.207, 5.186, 14.129], [-1.32, 4.233, 14.453], [-6.882, 5.77, 14.894], [-5.043, 3.89, 14.96], [-4.714, 7.286, 14.958], [-1.629, 6.585, 15.193], [1.438, 2.767, 15.291], [-2.491, 1.532, 15.492], [-6.007, 8.931, 16.229], [-2.889, 3.787, 16.309], [-0.246, 1.221, 16.359], [0.14, 4.445, 16.556], [-3.164, 8.384, 16.96], [-4.729, 5.781, 16.887], [-7.451, 5.326, 17.219], [-2.286, 6.018, 17.384], [-7.696, 7.551, 18.115], [0.004, 6.814, 18.088], [-0.909, 2.92, 18.071], [1.961, 4.896, 18.078], [-4.454, 3.705, 18.463], [-5.258, 7.564, 18.455], [-5.488, 9.821, 19.256], [-2.257, 4.531, 19.292], [-3.039, 7.322, 19.52], [-5.875, 5.357, 19.542], [0.582, 4.083, 19.94], [-1.01, 1.478, 20.026], [-0.531, 6.165, 20.338], [-8.128, 6.854, 20.401], [-4.019, 3.229, 21.059], [-5.92, 7.674, 21.219], [-6.879, 3.828, 21.138], [-4.034, 5.762, 21.12], [2.396, 4.558, 21.552], [-1.571, 3.268, 21.55], [-1.852, 5.544, 22.246], [-8.21, 5.408, 22.388], [0.641, 3.03, 22.576], [0.974, 6.24, 22.624], [-5.342, 4.903, 22.999], [-3.685, 7.533, 23.03]]}}], "notes_on_the_results": {"notes": ["in cell 3 one or more of the contact's atoms have at least four N neighbours, as in their nitride, which the mixed layer's thickness can miss; the barrier is that of this reacted interface", "in 1 of its 3 cells the two crystals have mixed, so the interface isn't abrupt: the barrier there is that of the mixed layer found, and not of the contact's own crystal and face, and the interface energy includes the heat of that reaction, as far as this thin cell and short search let it go", "the search could add or remove atoms at the chemical potentials given, as if from a reservoir, and the interface energy includes what that gained; had the two crystals been their only source, with pure elements left over, the same cells would give 1.84 J/m², or less if those elements reacted in turn"]}, "run_times": ["structure search with the learned potential PET-MAD, 3 runs (173 to 197 atoms): 878 to 952 s each on 16 vCPUs (AMD EPYC).", "r²SCAN relaxation in our DFT code, 3 runs (173 to 197 atoms): 236 to 364 s each on 16 vCPUs (AMD EPYC).", "r²SCAN single point in our DFT code (197 atoms): 2,290 s on 16 vCPUs (Intel Xeon).", "r²SCAN single point in our DFT code, 2 runs (173 to 189 atoms): 208 to 337 s each on 16 vCPUs (AMD EPYC)."]}